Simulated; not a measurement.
{"formula": "La3Ag7Si4", "space_group": "C2/m", "property": "optical response and colour of a metal", "method": {"name": "r²SCAN", "program": "dft", "known_error": "In our tests on 21 metals, its reflectance near 633 nm missed the measured one by 4 percentage points in the median, but by 19 to 28 in copper, TiN and AuAl₂, and in an earlier test by 38 in VN."}, "notes": ["The spectrum is that of independent particles, without local fields or spin–orbit coupling. The free electrons' damping isn't calculated, but taken as 0.1 eV. The transitions between bands are smeared by 0.1 eV, and their lifetimes, which would smooth peaks and dips, are left out.", "A reflectance is a flat surface's at normal incidence, and the colour is that of its mirror reflection in daylight. They and ε are means over polarisations. The film is free-standing and has that mean ε, and the sunlight is AM1.5G. The sphere is far smaller than the wavelength, and a value for a range is a mean over photon energy.", "r²SCAN puts the filled d bands of Ag too high, so any transitions from them begin too low, in a true metal by some tenths of an eV. r²SCAN misplaces the f levels of La, so the transitions from or to them are unreliable.", "The lowest plasmon is taken as the first energy at which ε₁ rises through zero with an ε₂ under 2, or under 5 if that zero is sharp. The strongest peak of energy loss can lie far higher. Over 8 eV ε₁ often grazes zero, so the plasmon can be many eV wide, and another zero could have counted. Its energy hasn't been tested against measurement."], "structure": {"cell": {"a": 16.518, "b": 4.435, "c": 9.682, "beta": 125.69}, "sites": [["La", "2a", 0, 0, 0], ["La", "4i", 0.3033, 0, 0.2975], ["Ag", "2c", 0, 0, 0.5], ["Ag", "4i", 0.1564, 0, 0.418], ["Ag", "4i", 0.3303, 0, 0.9813], ["Ag", "4i", 0.4911, 0, 0.6981], ["Si", "4i", 0.1215, 0, 0.8342], ["Si", "4i", 0.3414, 0, 0.7232]], "relaxed_in": "r²SCAN", "starting_structure": "a calculated one from the Alexandria database"}, "values": {"unscreened_plasma_energy_of_free_electrons_eV": 2.68, "least_unscreened_plasma_energy_over_polarisations_eV": 2.04, "polarisation_of_plasmon_and_onset": "in the direction in which the crystal conducts best", "lowest_plasmon_eV": 12.76, "interband_onset_eV": null, "reflectance_percent": {"450 nm": 50, "550 nm": 52, "633 nm": 53, "650 nm": 53}, "permittivity_at_633_nm": {"ε1": 0.8, "ε2": 21}, "interband_ε2": {"0.5 eV": 53, "0.75 eV": 34, "1 eV": 26, "1.25 eV": 23, "1.5 eV": 23, "2 eV": 20, "3 eV": 12, "5 eV": 7.4}, "colour_CIELAB": {"L*": 77, "a*": 0, "b*": 2, "C*": 2}, "sunlight_absorbed_by_an_opaque_piece_percent": 46, "daylight_through_a_10_nm_film_percent": 25, "width_of_hyperbolic_range_eV": 0.0, "absorption_of_a_small_sphere_in_water_um2_per_um3": {"400 to 700 nm": 17, "700 to 1350 nm": 5.4}, "mean_interband_ε2_from_800_to_2500_nm": 30}, "ground_state": {"method": "r²SCAN", "program": "dft", "energy_above_hull_meV_per_atom": 85, "magnetic_order": "none"}, "notes_on_the_results": {"notes": ["The free electrons' plasma energy is 2.68 eV (3.5 along b, 2.3 nearly perpendicular to the bc plane and 2.0 at 7° from c). The plasmon is given for light polarised in the direction in which the crystal conducts best. That polarisation's ε₁ first rises through zero at 0.96 eV, but with an ε₂ of 23 that is too damped to count as a plasmon. The lowest zero that is sharp, or has little loss, is the plasmon at 12.76 eV.", "For light polarised in the direction in which the crystal conducts best, the ε₂ of the transitions between bands is already over 1 at 0.3 eV, the lowest energy that is looked at, so no onset is given. A clear window, in which it stays under 1 just above the plasmon, is looked for only where the plasmon lies under 5 eV.", "At 633 nm, by axis, ε is −1.6 + 24i along a, 0.66 + 20i along b and 3.3 + 18i perpendicular to the ab plane. Depending on the polarisation, the reflectance runs from 49 to 58%, a contrast of 8 points by the unrounded values.", "The absorption of a small sphere of it in water has no strong, clear peak between 0.5 and 5 eV, but rises to 67 μm² per μm³ by 5 eV. The sphere's plasmon needs ε₁ near −3.5 and a small ε₂.", "From 0.3 eV, the lowest energy that is looked at, to 1.55 eV, ε₁ is negative for one polarisation and positive for another, and that is the widest of several such stretches. But to count as hyperbolic it has to be larger in size than ε₂ in both, and no such range is 0.05 eV wide. Within that stretch it comes nearest at 0.74 eV, where ε is −11 + 33i along b and 8.4 + 26i along a."]}, "run_times": {"this_property": ["r²SCAN single point with independent-particle optics (14 atoms, 240 k-points, 211 bands, k·p interpolation between the k-points): 41 s on 16 vCPUs (AMD EPYC)."]}}